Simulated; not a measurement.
{"formula": "SrMg2CrN4", "space_group": "Pmn2_1", "property": "elastic stiffness", "method": {"name": "r²SCAN, from the stresses under strains of about 1% with the atoms relaxed, at 0 K", "program": "dft", "known_error": "In our tests of r²SCAN on semiconductors and insulators without moments, the bulk modulus was typically 6% from the measured one (167 crystals), and the shear modulus 4%, mostly too high (57)."}, "notes": ["The constants are the independent ones, in Voigt's notation, with x along a and y in the plane of a and b.", "The first three moduli are a polycrystal's, as Hill's means of Reuss's and Voigt's bounds, and they give the sound speeds and the Debye temperature. The hydrostatic bulk modulus is a single crystal's, in the limit of zero pressure. The minimum conductivity is Cahill's estimate of what vibrations alone would carry in the same solid fully disordered, at high temperature, and isn't the crystal's.", "An elastically stable crystal can still have unstable vibrations.", "The remaining notes are on the crystal's structure and ground state.", "The gap in r²SCAN is typically 20 to 30% too narrow, by our tests."], "values": {"bulk_modulus_GPa": 111, "shear_modulus_GPa": 45.1, "young_modulus_GPa": 119, "poisson_ratio": 0.32, "elastically_stable": true, "elastic_constants_GPa": {"C11": 184, "C12": 114, "C13": 94.3, "C22": 138, "C23": 50.0, "C33": 206, "C44": 30.3, "C55": 66.2, "C66": 67.2}, "density_g_per_cm3": 3.72, "hydrostatic_bulk_modulus_GPa": 106, "bulk_modulus_bounds_GPa": [106, 116], "shear_modulus_bounds_GPa": [39.5, 50.7], "universal_anisotropy_index": 1.5, "bulk_over_shear_modulus": 2.46, "young_moduli_along_x_y_z_GPa": [74.2, 66.7, 156], "linear_compressibilities_along_x_y_z_per_TPa": [-0.08, 6.06, 3.43], "longitudinal_sound_speed_km_per_s": 6.79, "transverse_sound_speed_km_per_s": 3.48, "mean_sound_speed_km_per_s": 3.9, "debye_temperature_K": 486, "minimum_lattice_thermal_conductivity_W_per_m_K": 1.3}, "structure": {"cell": {"a": 7.235, "b": 5.597, "c": 5.391}, "sites": [["Sr", "2a", 0, 0.1592, 0], ["Mg", "4b", 0.2433, 0.333, 0.4862], ["Cr", "2a", 0, 0.8011, 0.4772], ["N", "2a", 0, 0.1175, 0.512], ["N", "2a", 0, 0.739, 0.1604], ["N", "4b", 0.1924, 0.6755, 0.6116]], "relaxed_in": "r²SCAN", "starting_structure": "a calculated one from the Alexandria database"}, "ground_state": {"method": "r²SCAN", "program": "dft", "energy_above_hull_meV_per_atom": 43, "magnetic_order": "none"}, "run_times": {"this_property": ["r²SCAN relaxation in a fixed cell for the elastic constants, 7 runs (16 atoms, 96 k-points): from 13 s (3 steps) to 24 s (5 steps) on 16 vCPUs (AMD EPYC), summing to 2.3 min."]}}